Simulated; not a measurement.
{"formula": "SrAgBiS3", "space_group": "P2_1/m", "property": "electric field gradients and quadrupole couplings", "method": {"name": "r²SCAN+rVV10", "program": "dft", "known_error": "In our tests on 74 crystals, 83 quadrupole couplings of various elements lay typically 10% from the measured ones, and within 25% four times in five, though small ones can be far off."}, "notes": ["The gradients are for atoms at rest. Vzz is the tensor's principal value of largest size. A coupling is the size of eQVzz/h, for the isotope's tabulated quadrupole moment Q (Stone, IAEA, INDC(NDS)-0833, 2021, and for Bi arXiv:2503.19488). A site's number counts its element's sites in the structure's order. The gradients are calculated with harder PAW data than usual, which can change the gradients at elements other than Bi by about a tenth.", "Spin–orbit coupling is left out, which can move the gradients at and beside Bi. In our tests it moved some heavy elements' by next to nothing, and Bi's in Bi₂Se₃ by over half.", "The remaining notes are on the crystal's structure and ground state.", "r²SCAN+rVV10 puts Cu's and Ag's filled d levels too high, so such a compound's gap is typically 0.6 to 1.1 eV too narrow, and can close.", "With spin–orbit coupling a gap in r²SCAN+rVV10 is usually too narrow, so it needn't be nearer the real one than the gap without."], "structure": {"cell": {"a": 8.283, "b": 4.062, "c": 8.935, "beta": 103.72}, "sites": [["Ag", "2e", 0.0939, 0.25, 0.0869], ["Sr", "2e", 0.193, 0.25, 0.7397], ["Bi", "2e", 0.6734, 0.25, 0.6624], ["S", "2e", 0.0985, 0.25, 0.3774], ["S", "2e", 0.5682, 0.25, 0.3445], ["S", "2e", 0.7528, 0.25, 0.9973]], "relaxed_in": "r²SCAN+rVV10", "starting_structure": "a calculated one from the Alexandria database"}, "values": {"sites": {"Ag": {"Vzz_1e21_V_per_m2": 4.74, "asymmetry": 0.09}, "Sr": {"Vzz_1e21_V_per_m2": 2.86, "asymmetry": 0.05, "isotope": "87Sr", "quadrupole_coupling_size_MHz": 21.1, "highest_NQR_line_MHz": 3.52}, "Bi": {"Vzz_1e21_V_per_m2": -11.5, "asymmetry": 0.13, "Vzz_axis": "towards a neighbouring S", "isotope": "209Bi", "quadrupole_coupling_size_MHz": 118, "highest_NQR_line_MHz": 19.6}, "S1": {"Vzz_1e21_V_per_m2": -4.06, "asymmetry": 0.55, "isotope": "33S", "quadrupole_coupling_size_MHz": 6.82, "highest_NQR_line_MHz": 3.58}, "S2": {"Vzz_1e21_V_per_m2": -0.82, "asymmetry": 0.06, "isotope": "33S", "quadrupole_coupling_size_MHz": 1.38, "highest_NQR_line_MHz": 0.692}, "S3": {"Vzz_1e21_V_per_m2": 3.18, "asymmetry": 0.19, "isotope": "33S", "quadrupole_coupling_size_MHz": 5.33, "highest_NQR_line_MHz": 2.68}}}, "ground_state": {"method": "r²SCAN+rVV10", "program": "dft", "energy_above_hull_meV_per_atom": 41, "magnetic_order": "none"}, "notes_on_the_results": {"notes": ["By Löwdin's projections, Bi's p orbital along the axis of Vzz holds 0.74 electrons, and the two across it 0.70 each on average. These counts move charge from anions to cations, so they compare only between sites with like neighbours, and to about 0.03 electron. In our tests an imbalance of under 0.2 electron followed the gradient poorly."]}, "run_times": {"this_property": ["r²SCAN+rVV10 single point with electric field gradients (12 atoms, 144 k-points, 800 eV cutoff): 36 s on 16 vCPUs (AMD EPYC).", "r²SCAN+rVV10 single point (12 atoms, 144 k-points): 12 s on 16 vCPUs (AMD EPYC).", "Together these used 13 vCPU-minutes."]}}